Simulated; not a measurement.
{"formula": "BaGa2O4", "space_group": "Cc", "property": "effective masses", "method": {"name": "r²SCAN without spin–orbit coupling or phonons, as the bare bands' conductivity masses, averaged over each edge's carriers at 300 K", "program": "The DFT code and BoltzTraP2 26.3.1", "known_error": "We have no test on bands as narrow as its holes', whose masses depend strongly on the functional, and whose real carriers often hop as small polarons, while in our tests the electrons' masses of 12 semiconductors were 8% off HSE06's."}, "notes": ["A carrier's mass is the harmonic mean over directions.", "The distance to the next band is the least at one k-point, among the states within 0.1 eV of the edge.", "Coordinates of k are in the reciprocal axes of the conventional cell.", "The remaining notes are on the crystal's structure and ground state.", "The gap in r²SCAN is typically 20 to 30% too narrow, by our tests."], "structure": {"cell": {"a": 7.554, "b": 13.227, "c": 5.887, "beta": 129.23}, "sites": [["Ba", "4a", 0, 0.1265, 0], ["Ga", "4a", 0.113, 0.4338, 0.7511], ["Ga", "4a", 0.3216, 0.2206, 0.8103], ["O", "4a", 0.1031, 0.2457, 0.4134], ["O", "4a", 0.2318, 0.4835, 0.5756], ["O", "4a", 0.2293, 0.3115, 0.9551], ["O", "4a", 0.3121, 0.0928, 0.9348]], "relaxed_in": "r²SCAN", "starting_structure": "a calculated one from the Alexandria database"}, "values": {"electron_mass_mₑ": 0.4, "electron_masses_by_direction_mₑ": {"at 9° from the normal to the ab plane": 0.38, "along b": 0.39, "at 9° from a": 0.43}, "electron_density_of_states_mass_mₑ": 0.39, "effective_density_of_conduction_states_at_300_K_per_cm3": 6.2e+18, "conduction_bottom_at": "Γ", "distance_to_the_next_conduction_band_eV": 2.3, "hole_mass_mₑ": 7.0, "hole_masses_by_direction_mₑ": {"at 15° from c": 4.0, "along b": 9.6, "at 15° from the normal to the bc plane": 14}, "hole_density_of_states_mass_mₑ": 10, "effective_density_of_valence_states_at_300_K_per_cm3": 8.1e+20, "valence_top_at": "zone-boundary point k = (0, 1, 0)", "distance_to_the_next_valence_band_eV": 0.01}, "ground_state": {"method": "r²SCAN", "program": "dft", "energy_above_hull_meV_per_atom": 58, "magnetic_order": "none"}, "notes_on_the_results": {"notes": ["The remaining notes are on the crystal's structure and ground state.", "The crystal lies 58 meV per atom above another structure of this formula, one built by analogy with a form of BaFe₂O₄, in space group Cmc2_1."]}, "run_times": {"this_property": ["r²SCAN single point with band energies, 5 runs (14 atoms, 36 k-points): from 14 s (bands at 72 k-points) to 35 s (bands at 320 k-points) on 16 vCPUs (AMD EPYC), summing to 1.9 min.", "r²SCAN single point with band energies (14 atoms, 36 k-points, bands at 46 k-points): 29 s on 4 vCPUs (AMD EPYC).", "BoltzTraP2, band interpolation and Boltzmann transport (14 atoms, 7 bands, 532 irreducible k-points): 40 s on 4 vCPUs (AMD EPYC).", "Together these used 34 vCPU-minutes."]}}